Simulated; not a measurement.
{"formula": "NOCl", "space_group": "P2_1/c", "property": "Bader charges", "method": {"name": "r²SCAN+rVV10, with Bader's analysis of the density", "program": "our DFT code", "known_error": "In our tests on over 100 crystals, our DFT code's and VASP's mean charges of an element differed by 0.01 e in the median, and by about 0.3 e at most, in perchlorates, where our DFT code's match a calculation with all the electrons."}, "notes": ["A Bader charge is not an oxidation state: in a salt it's usually smaller, and in an alloy it also counts how the atoms share the space.", "Our own script averages the atoms' charges, and gives any maximum of the density on a bond between two like atoms of a non-metal or metalloid to those atoms."], "caution": "The crystal's structure or ground state is in some doubt; see the notes after the results.", "values": {"mean_charges_e": {"N": 0.74, "Cl": -0.38, "O": -0.37}, "mean_basin_volumes_Å3": {"N": 11.0, "Cl": 29.4, "O": 14.2}}, "structure": {"cell": {"a": 6.462, "b": 6.115, "c": 7.565, "beta": 132.81}, "sites": [["N", "4e", 0.2489, 0.1911, 0.3869], ["Cl", "4e", 0.3064, 0.6406, 0.7254], ["O", "4e", 0.2412, 0.1578, 0.8024]], "relaxed_in": "r²SCAN+rVV10", "starting_structure": "a calculated one from the Materials Project"}, "ground_state": {"method": "r²SCAN+rVV10", "program": "our DFT code", "energy_above_hull_meV_per_atom": 121, "magnetic_order": "none"}, "notes_on_the_results": {"notes": ["The remaining notes are on the crystal's structure and ground state.", "The crystal's relaxation moved far from the starting structure.", "Started from a learned potential's guess instead, DFT relaxes the crystal into another form, with space group P2_1/m and 17.08 Å³ per atom, which is 27 meV per atom lower.", "Another structure of this formula, one from the Materials Project in space group P2_1/m, lies 26 meV per atom below the crystal.", "In our tests on crystals of molecules, so narrow a gap in r²SCAN+rVV10 was typically 25 to 40% narrower than HSE06's, which may itself be too narrow."]}, "run_times": {"this_property": ["Our DFT code, r²SCAN+rVV10 single point with Bader charges (12 atoms, 180 k-points): 17 s on 16 vCPUs (Intel Xeon)."]}}